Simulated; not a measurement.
{"formula": "YAu2In2", "space_group": "Pmmn", "property": "optical response and colour of a metal", "method": {"name": "r²SCAN", "program": "dft", "known_error": "In our tests on 21 metals, its reflectance near 633 nm missed the measured one by 4 percentage points in the median, but by 19 to 28 in copper, TiN and AuAl₂, and in an earlier test by 38 in VN."}, "notes": ["The spectrum is that of independent particles, without local fields or spin–orbit coupling. The free electrons' damping isn't calculated, but taken as 0.1 eV. The transitions between bands are smeared by 0.1 eV, and their lifetimes, which would smooth peaks and dips, are left out.", "A reflectance is a flat surface's at normal incidence, and the colour is that of its mirror reflection in daylight. They and ε are means over polarisations. The film is free-standing and has that mean ε, and the sunlight is AM1.5G. The sphere is far smaller than the wavelength, and a value for a range is a mean over photon energy.", "r²SCAN puts the filled d bands of Au too high, so any transitions from them begin too low, in a true metal by some tenths of an eV.", "The lowest plasmon is taken as the first energy at which ε₁ rises through zero with an ε₂ under 2, or under 5 if that zero is sharp. The strongest peak of energy loss can lie far higher. Over 8 eV ε₁ often grazes zero, so the plasmon can be many eV wide, and another zero could have counted. Its energy hasn't been tested against measurement."], "values": {"unscreened_plasma_energy_of_free_electrons_eV": 4.36, "least_unscreened_plasma_energy_over_polarisations_eV": 2.35, "polarisation_of_plasmon_and_onset": "along b", "lowest_plasmon_eV": 11.61, "interband_onset_eV": null, "reflectance_percent": {"450 nm": 55, "550 nm": 66, "633 nm": 65, "650 nm": 65}, "permittivity_at_633_nm": {"ε1": -7.3, "ε2": 29}, "interband_ε2": {"0.5 eV": 47, "0.75 eV": 36, "1 eV": 32, "1.25 eV": 35, "1.5 eV": 31, "2 eV": 29, "3 eV": 12, "5 eV": 4.5}, "plasmonic_quality_−ε1/ε2_at_633_nm": 0.25, "colour_CIELAB": {"L*": 84, "a*": -2, "b*": 8, "C*": 8}, "sunlight_absorbed_by_an_opaque_piece_percent": 36, "daylight_through_a_10_nm_film_percent": 20, "width_of_hyperbolic_range_eV": 0.0, "absorption_of_a_small_sphere_in_water_um2_per_um3": {"400 to 700 nm": 17, "700 to 1350 nm": 4.0}, "mean_interband_ε2_from_800_to_2500_nm": 35}, "structure": {"origin_choice": 2, "cell": {"a": 4.871, "b": 4.878, "c": 9.807}, "sites": [["Y", "2a", 0.25, 0.25, 0.1781], ["Au", "2b", 0.25, 0.75, 0.0166], ["Au", "2b", 0.25, 0.75, 0.653], ["In", "2a", 0.25, 0.25, 0.5117], ["In", "2a", 0.25, 0.25, 0.8301]], "relaxed_in": "r²SCAN", "starting_structure": "a calculated one from the Alexandria database"}, "ground_state": {"method": "r²SCAN", "program": "dft", "energy_above_hull_meV_per_atom": 34, "magnetic_order": "none"}, "notes_on_the_results": {"notes": ["The free electrons' plasma energy is 4.36 eV (4.9 along a, 5.3 along b and 2.4 along c). The plasmon is given for light polarised along b, where the crystal conducts best. With the transitions between bands, the lowest plasmon lies at 11.61 eV, where that polarisation's ε₁ rises through zero and ε₂, with the free electrons' part, is 0.88.", "For light polarised along b, the ε₂ of the transitions between bands is already over 1 at 0.3 eV, the lowest energy that is looked at, so no onset is given. A clear window, in which it stays under 1 just above the plasmon, is looked for only where the plasmon lies under 5 eV.", "At 633 nm, depending on the polarisation, it reflects 65% along a, 65% along b and 67% along c, a contrast of 3 points by the unrounded values.", "The absorption of a small sphere of it in water has no strong, clear peak between 0.5 and 5 eV, but rises to 115 μm² per μm³ by 5 eV. The sphere's plasmon needs ε₁ near −3.5 and a small ε₂.", "From 0.31 eV to 1.92 eV, ε₁ is negative for one polarisation and positive for another. But to count as hyperbolic it has to be larger in size than ε₂ in both, and no such range is 0.05 eV wide. Within that stretch it comes nearest at 0.83 eV, where ε is −13 + 38i along a, −27 + 44i along b and 17 + 28i along c."]}, "run_times": {"this_property": ["r²SCAN single point with independent-particle optics (10 atoms, 294 k-points, 147-point k-mesh for the optics, 152 bands, k·p interpolation between the k-points): 67 s on 4 vCPUs (AMD EPYC)."]}}